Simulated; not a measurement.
{"formula": "LaAgMo2O8", "space_group": "I-4", "property": "phonon spectrum", "method": {"name": "harmonic phonons by finite displacements in r²SCAN", "program": "The DFT code for the forces and phonopy 4.13 for the dynamical matrices, with our own scripts for the force constants, their interpolation and the sums", "known_error": "In our tests of r²SCAN on insulators without moments, the highest optical frequency at Γ, without any longitudinal shift, was typically 1.3% from the measured one (91 crystals) and the entropy at 298 K 1.2% (62), with nine in ten within about 6 and 4%, but one soft polar mode was 30% too low. Those tests had phonopy's usual interpolation, and not this one, which hasn't been tested against measurement. It's least sure for the softest sound waves, which it can make too stiff or too soft, and so for the displacements, above all in layers, chains or molecules."}, "notes": ["The force constants are from frozen waves at 4 distinct wavevectors, on a superlattice that is at least 10 Å across.", "The LO–TO splitting is from Born charges and ε∞ found by perturbation theory with r²SCAN.", "The optical frequencies at Γ are without the shift of the longitudinal modes.", "The sums over the modes are given whether or not the crystal survives to each temperature, and leave out anharmonicity and thermal expansion.", "An instability between the calculated wavevectors could be missed, as could a weak one to a uniform strain.", "The Debye temperature is that of a Debye spectrum with the same mean frequency, and can lie far from the usual one, which rests on the sound waves.", "Wavevectors q are in the reciprocal axes of the conventional cell.", "The remaining notes are on the crystal's structure and ground state.", "r²SCAN puts Cu's and Ag's filled d levels too high, so such a compound's gap is typically 0.8 to 1.5 eV too narrow, and can close."], "structure": {"cell": {"a": 5.372, "c": 11.588}, "sites": [["Ag", "2a", 0, 0, 0], ["La", "2c", 0, 0.5, 0.25], ["Mo", "2b", 0, 0, 0.5], ["Mo", "2d", 0, 0.5, 0.75], ["O", "8g", 0.1407, 0.2336, 0.4133], ["O", "8g", 0.1482, 0.7372, 0.832]], "relaxed_in": "r²SCAN", "starting_structure": "a calculated one from the Alexandria database"}, "values": {"has_imaginary_modes": false, "highest_frequency_cm-1": 899, "optical_frequencies_at_gamma_cm-1": [76, 76, 83, 108, 120, 120, 131, 131, 156, 156, 156, 188, 240, 240, 242, 242, 301, 301, 312, 313, 374, 382, 382, 399, 410, 758, 769, 769, 778, 778, 816, 876, 893], "highest_longitudinal_frequency_at_gamma_cm-1": 896, "frequencies_at_zone_boundary_cm-1": {"q = (0, 0, 1)": [47, 47, 63, 63, 86, 89, 96, 96, 122, 138, 138, 141, 163, 163, 194, 194, 210, 210, 318, 319, 319, 319, 343, 358, 385, 385, 394, 402, 752, 752, 795, 795, 826, 870, 877, 894], "q = (1/2, 0, 1/2)": [57, 66, 72, 73, 77, 94, 109, 118, 126, 134, 142, 146, 169, 182, 186, 200, 221, 255, 274, 301, 313, 335, 345, 361, 377, 385, 388, 398, 756, 763, 778, 783, 806, 875, 888, 896], "q = (1/2, 1/2, 0)": [61, 67, 70, 81, 82, 91, 92, 124, 127, 142, 144, 151, 164, 181, 193, 205, 222, 232, 289, 302, 320, 324, 352, 359, 367, 372, 387, 403, 767, 770, 788, 792, 818, 852, 878, 892]}, "dispersion_cm-1": {"(ζ, 0, 0)": {"ζ = 0": [0, 0, 0, 76, 77, 83, 108, 120, 120, 131, 150, 156, 156, 182, 188, 240, 240, 242, 251, 301, 312, 313, 322, 374, 382, 384, 399, 410, 758, 769, 772, 778, 816, 876, 893, 896], "ζ = 1/2*": [58, 64, 68, 78, 82, 92, 108, 112, 127, 129, 146, 152, 171, 179, 187, 209, 214, 234, 291, 299, 316, 336, 345, 362, 373, 378, 391, 399, 755, 767, 776, 786, 805, 876, 885, 897], "ζ = 1": [47, 47, 63, 63, 86, 89, 96, 96, 122, 138, 138, 141, 163, 163, 194, 194, 210, 210, 318, 319, 319, 319, 343, 358, 385, 385, 394, 402, 752, 752, 795, 795, 826, 870, 877, 894]}, "(ζ, ζ, 0)": {"ζ = 0": [0, 0, 0, 76, 77, 83, 108, 120, 120, 131, 150, 156, 156, 182, 188, 240, 240, 242, 251, 301, 312, 313, 322, 374, 382, 384, 399, 410, 758, 769, 772, 778, 816, 876, 893, 896], "ζ = 1/4*": [45, 47, 72, 74, 83, 91, 104, 117, 131, 136, 138, 152, 170, 184, 193, 210, 226, 249, 273, 291, 306, 328, 349, 365, 366, 380, 386, 410, 766, 772, 781, 784, 799, 877, 882, 894], "ζ = 1/2": [61, 67, 70, 81, 82, 91, 92, 124, 127, 142, 144, 151, 164, 181, 193, 205, 222, 232, 289, 302, 320, 324, 352, 359, 367, 372, 387, 403, 767, 770, 788, 792, 818, 852, 878, 892]}, "(0, 0, ζ)": {"ζ = 0": [0, 0, 0, 76, 76, 83, 112, 120, 120, 131, 131, 156, 156, 177, 188, 240, 242, 242, 271, 301, 301, 312, 315, 375, 382, 382, 409, 410, 769, 769, 778, 778, 815, 876, 878, 893], "ζ = 1/2*": [29, 29, 58, 72, 72, 95, 106, 107, 107, 133, 133, 160, 162, 162, 186, 221, 224, 224, 290, 312, 312, 324, 327, 366, 384, 384, 403, 407, 758, 758, 789, 789, 820, 874, 877, 894], "ζ = 1": [47, 47, 63, 63, 86, 89, 96, 96, 122, 138, 138, 141, 163, 163, 194, 194, 210, 210, 318, 319, 319, 319, 343, 358, 385, 385, 394, 402, 752, 752, 795, 795, 826, 870, 877, 894]}}, "density_of_states": {"bin_width_cm-1": 50, "percent_of_modes": [2, 16, 14, 11, 8, 4, 10, 13, 2, 0, 0, 0, 0, 0, 0, 11, 3, 8]}, "mean_frequency_cm-1": 345, "mean_frequency_by_element_cm-1": {"Ag": 76, "La": 126, "Mo": 282, "O": 422}, "debye_temperature_of_the_mean_frequency_K": 662, "widest_gap_cm-1": 342, "branch_groups": [{"branches": 28, "range_cm-1": [0, 410], "kinetic_energy_percent": {"O": 62, "Mo": 17, "Ag": 11, "La": 11}}, {"branches": 5, "range_cm-1": [752, 833], "kinetic_energy_percent": {"O": 79, "Mo": 21}}, {"branches": 3, "range_cm-1": [851, 899], "kinetic_energy_percent": {"O": 93}}], "zero_point_energy_meV_per_atom": 64.2, "vibrational_free_energy_meV_per_atom": {"50 K": 64, "100 K": 61, "200 K": 48, "298 K": 27, "600 K": -74, "1000 K": -263}, "vibrational_entropy_J_per_K_mol_atoms": {"50 K": 2.6, "100 K": 7.9, "200 K": 17.1, "298 K": 24.2, "600 K": 39.1, "1000 K": 51.2}, "isochoric_heat_capacity_J_per_K_mol_atoms": {"50 K": 5.0, "100 K": 10.4, "200 K": 16.2, "298 K": 19.2, "600 K": 22.9, "1000 K": 24.2}, "isochoric_specific_heat_at_298_K_J_per_g_K": 0.407, "mean_on_site_force_constant_N_per_m": {"Ag": 41, "La": 159, "Mo": 890, "O": 234}, "rms_displacement_along_one_axis_at_298_K_Å": {"Ag": 0.121, "La": 0.081, "Mo": 0.086, "O": 0.109}, "rms_displacement_along_one_axis_at_0_K_Å": {"Ag": 0.047, "La": 0.034, "Mo": 0.037, "O": 0.063}, "rms_displacement_by_axis_at_298_K_Å": {"Ag": {"c": 0.11, "perpendicular to c": 0.126}, "La": {"c": 0.081, "perpendicular to c": 0.081}, "Mo": {"c": 0.096, "perpendicular to c": 0.081}, "O": {"c": 0.111, "perpendicular to c": 0.109}}}, "ground_state": {"method": "r²SCAN", "program": "dft", "energy_above_hull_meV_per_atom": 0, "magnetic_order": "none"}, "notes_on_the_results": {"notes": ["For the interpolation, each force constant, apart from the dipoles' part, which is summed by Ewald's method, is shared among its pair's periodic images, with weights that fall as the seventh power of their distance, and the shares are then adjusted to meet Born and Huang's conditions of rotational invariance and zero stress. That leaves the modes at the superlattice's own wavevectors as they were calculated.", "The zone's boundary is listed only where a wave doubles the cell. The softest mode there has 36% of its kinetic energy on Mo, 29% on La and 25% on O, and moves the atoms mostly perpendicular to c. Mo moves furthest.", "The dispersion's lines are in the reciprocal axes of the conventional cell, and run from Γ up to the wave that doubles the primitive cell. A point with * is interpolated, which is least sure for the lowest branches, and can make a real mode imaginary, or an imaginary one real. At ζ = 0 the longitudinal modes have their shift for that direction."]}, "run_times": {"this_property": ["r²SCAN single point, 21 runs (12 atoms, 128 k-points): 21 to 35 s each on 4 vCPUs (AMD EPYC), summing to 10 min.", "r²SCAN single point, 64 runs (24 atoms, 64 k-points): 16 to 27 s each on 16 vCPUs (AMD EPYC), summing to 23 min.", "r²SCAN DFPT permittivity and Born charges with their ground state (12 atoms, 5×5×5 k-mesh, further k-points of its own for the field's response): 13 s on 16 vCPUs (AMD EPYC).", "phonopy, phonon spectrum and thermal properties from given force constants (12 atoms): 6 s on 4 vCPUs (AMD EPYC).", "phonopy, phonon spectrum and thermal properties from given force constants (12 atoms): 41 s on 1 vCPU (Intel Xeon).", "phonopy, phonon density of states from given force constants (12 atoms): 18 s on 1 vCPU (Intel Xeon).", "phonopy, phonon dispersion from given force constants (12 atoms): 1 s on 1 vCPU (Intel Xeon).", "Together these used 6.9 vCPU-hours."]}}